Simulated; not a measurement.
{"molecule": "Mo(C6H6)(CO)3", "what": "How (benzene)tricarbonylmolybdenum ionises, takes up an electron and breaks into ions, in the gas", "formula": "C9H6MoO3", "ligands": {"C6H6": "benzene", "CO": "carbonyl"}, "about": "Each species is calculated as one molecule in vacuum, in its lowest form found. Molecules are chosen to fill series, and some have never been made.", "series": ["The ions of M(C6H6)(CO)3, in the gas", "The ions of Mo(CO)3L (L neutral), in the gas", "The ions of Mo(C6H6)(CO)ₙ, in the gas", "Ions by the loss of C6H6 from M(C6H6)(CO)3, in the gas", "Ions by the loss of L from Mo(CO)3L (L neutral), in the gas", "Ions by the loss of C6H6 from Mo(C6H6)(CO)ₙ, in the gas", "Ions by the loss of CO from M(C6H6)(CO)3, in the gas", "Ions by the loss of CO from Mo(CO)3L (L neutral), in the gas", "Ions by the loss of CO from Mo(C6H6)(CO)ₙ, in the gas"], "method": {"program": "PySCF 2.15.1, with density fitting. Our own code converges most of its orbitals, by direct minimisation, moves the atoms, and does some of its sums in a faster order.", "structures": "Relaxed in ωB97X-D3(BJ) and def2-TZVP (def2-SVP on C and H past 12 atoms), with core potentials beyond Kr, and with diffuse s and p functions for an anion. Differences of its forces gave the harmonic vibrations. Hirshfeld's charges and spins rest on spherical, spin-restricted Hartree–Fock atoms in their ground configurations, with fractional fillings.", "search": "A neutral's shapes, conformers and spins were searched with the learned potential OrbMol-v2, and then with DFT. Each ion was relaxed in its likely spins, first in def2-SVP, from the neutral's structure, from forms that the potential proposed and, with up to 8 atoms, from stretched and bent ones. It's the lowest form that any start reached, even if its bonds changed. Other isomers weren't searched for, and may lie lower.", "energies": "Differences of single points on those structures, with all electrons and scalar relativity (X2C), in x2c-TZVPPall with diffuse s, p and d functions (on H, x2c-TZVPall with a diffuse s). Each electronic state is the lowest found in ωB97X-D3(BJ), and the other methods start from it. Open shells are unrestricted, and so is a singlet where that was found to lower it. The main method is ωB97M-V, whose VV10 term is added after convergence, and B2GP-PLYP is a double hybrid. Each species has the spin that is lowest in ωB97M-V, unless all three other functionals put another lower. PBE0, and r²SCAN more so, tend to spread a hole or an extra electron too widely, which makes such ions too stable. An anion counts only if it holds its electron, in ωB97M-V and at its own structure, since the energy of one that doesn't depends on the basis.", "shared_terms": "Every method's value includes the same spin–orbit shift, from two-component X2C with Boettger's screening, in a split-valence basis, with 30% exact and 70% non-collinear Slater exchange, whose spin part is scaled where a transition metal's spin would otherwise change. In tests that scaling itself lowered a state by up to 0.14 eV (2% of an ionisation energy), and which states had it isn't recorded. The shift can also miss much of a degenerate level's lowering, which matters most in small radicals of heavy metals. Adiabatic values and thresholds are for 0 K, with the same unscaled zero-point energies. Vertical ones have none. An affinity is positive where the anion lies below the neutral.", "neutrals_whose_search_was_refined_in_PBE0-D3(BJ)_in_dft": ["Mo(C6H6)(CO)3", "Mo(CO)3", "C6H6", "Mo(C6H6)(CO)2", "CO"]}, "checks_against_measurements": ["On 24 measured vertical ionisation energies of transition metals' compounds (d⁰ and d¹⁰ halides and oxides, metallocenes and two carbonyls), ωB97M-V is off by a mean of 0.22 eV (2.3%), which passes the limit of 5% that was set beforehand, as do its trends. It had no case like this one, so this counts as unchecked.", "On 23 measured adiabatic ionisation energies of transition metals' compounds (small oxides, carbonyls, Cp compounds and three monofluorides), ωB97M-V is off by a mean of 0.22 eV (2.9%), which passes the limit of 5% that was set beforehand, as do its trends. It had no case like this one, so this counts as unchecked.", "On 36 measured adiabatic electron affinities of transition metals' compounds (mostly oxides and carbonyls, with only two halides), ωB97M-V is off by a mean of 0.20 eV (9.8%), which passes the limit of 12% that was set beforehand, as do its trends. It had no case like this one, so this counts as unchecked.", "On 14 measured vertical detachment energies (two thirds of them of metal halides' closed-shell anions), ωB97M-V is off by a mean of 0.13 eV (2.7%), but that is too few to judge. It gave no value for 1 more. Its mean signed error is -2.0%, and its largest is 0.22 eV. Its differences between related molecules are 17% off, and 5 of the 5 that are clearly not zero have the right sign. The other methods' mean errors are PBE0-D3(BJ) 11.1% on 14, r²SCAN-D4 15.0% on 14, B2GP-PLYP-D3(BJ) 5.4% on 14, CCSD(T) 1.2% on 14.", "On 16 measured thresholds of dissociative ionisation (of halomethanes, three hydrides and three carbonyls), ωB97M-V is off by a mean of 0.25 eV (2.1%), which passes the limit of 3% that was set beforehand, as do its trends. It had no case like this one, so this counts as unchecked.", "Vertical affinities and the other thresholds have no check of their own."], "check_of_the_search": "120 of these molecules, of up to 25 atoms, were drawn at random and calculated again from other starts, with twice the search. Of 63 main-group ones, 59 kept their ionisation energies and adiabatic affinity within 0.05 eV (about 0.5% of an ionisation energy), and in 1 a value changed by over 0.2 eV or only one search found the ion. Of 57 with a transition metal, 54 kept their ionisation energies and adiabatic affinity within 0.05 eV (about 0.5% of an ionisation energy), and in none a value changed by over 0.2 eV or only one search found the ion.", "check_in_a_second_code": "Psi4 1.11 repeated ωB97M-V's single points for 56 small molecules drawn at random, from its own first guess and with no search for the electronic state. Of 99 adiabatic ionisation energies and affinities, 88 agree within 0.02 eV (about 0.2% of an ionisation energy, or 1% of an affinity), and 9 differ by over 0.1 eV. In 8 of those Psi4's total energies are the higher, as they would be if it stopped in a higher state. The median difference is 0.3 meV. ", "doubts": ["Some of these results are doubtful; see the notes after them."], "ionisation": {"vertical_ionisation_energy": {"eV": {"ωB97M-V": 7.35, "PBE0-D3(BJ)": 7.57, "r²SCAN-D4": 7.65, "B2GP-PLYP-D3(BJ)": 7.74}, "agreement": "They agree on its sign, and span 0.39 eV (5% of ωB97M-V's).", "of_which_eV": {"spin–orbit": -0.02}}, "adiabatic_ionisation_energy": {"eV": {"ωB97M-V": 6.96, "PBE0-D3(BJ)": 7.25, "r²SCAN-D4": 7.35, "B2GP-PLYP-D3(BJ)": 7.43}, "agreement": "They agree on its sign, and span 0.47 eV (7% of ωB97M-V's).", "of_which_eV": {"zero-point": -0.01, "spin–orbit": 0.0}}, "the_ion's_relaxation_from_the_neutral's_structure_in_ωB97M-V_eV": -0.39, "the_orbital_that_is_emptied_in_ωB97M-V": {"percent_on": {"Mo 4d": 59, "C 2p": 26, "O 2p": 13}, "rms_radius_Å": 1.9, "without_that_electron_it_is_a": "doublet"}}, "attachment": {"adiabatic_electron_affinity": {"eV": {"ωB97M-V": 0.23, "PBE0-D3(BJ)": 0.43, "r²SCAN-D4": 0.6, "B2GP-PLYP-D3(BJ)": 0.34}, "agreement": "They agree on its sign, and span 0.37 eV (161% of ωB97M-V's).", "of_which_eV": {"zero-point": 0.14, "spin–orbit": 0.0}}, "anion's_vertical_detachment_energy": {"eV": {"ωB97M-V": 0.94, "PBE0-D3(BJ)": 1.08, "r²SCAN-D4": 1.12, "B2GP-PLYP-D3(BJ)": 0.97}, "agreement": "They agree on its sign, and span 0.18 eV (19% of ωB97M-V's).", "of_which_eV": {"spin–orbit": 0.0}}, "the_extra_electron's_orbital_in_the_relaxed_anion_in_ωB97M-V": {"percent_on": {"C 2p": 81, "Mo 4d": 9, "beyond the free atoms' filled and partly filled shells": 5}, "rms_radius_Å": 2.2, "without_that_electron_it_is_a": "singlet"}, "notes": ["At the neutral's structure, Mo(C6H6)(CO)3⁻ isn't bound in these calculations, so no vertical affinity is given.", "With its dipole of 5.6 D in ωB97M-V, the neutral may hold an electron very weakly at its own structure, farther out than these bases reach."]}, "breaking": {"a_threshold_is": "The least energy that an electron has to bring, for two parts at rest in their lowest forms. An ion can appear later than that, since no barrier or rate of breaking is calculated, and attachment happens only at the molecule's resonances, which aren't calculated either. A negative threshold means that the step gives out energy. To break a bond into neutrals or an ion pair, an electron usually has to excite the molecule first, which can take several eV more than the energy given. Only the breaks that are listed were calculated, and another, such as one within a ligand or the loss of H2 or HX, may need less.", "breaks": [{"parts": [{"species": "Mo(CO)3", "name": "tricarbonylmolybdenum", "spins": {"Mo(CO)3": "singlet", "Mo(CO)3⁺": "doublet", "Mo(CO)3⁻": "doublet"}, "in_ωB97M-V_eV": {"adiabatic ionisation energy": 7.71, "adiabatic electron affinity": 1.08}}, {"species": "C6H6", "name": "benzene", "spins": {"C6H6": "singlet", "C6H6⁺": "doublet"}, "in_ωB97M-V_eV": {"adiabatic ionisation energy": 9.08}, "notes": ["No form of C6H6⁻ was found that holds its electron and lies less than 1 eV above C6H6, in ωB97X-D3(BJ) and without zero-point energy."]}], "thresholds": [{"bond dissociation energy at 0 K": "Mo(C6H6)(CO)3 → Mo(CO)3 + C6H6", "eV": {"ωB97M-V": 2.65, "PBE0-D3(BJ)": 2.56, "r²SCAN-D4": 2.5, "B2GP-PLYP-D3(BJ)": 2.86}, "agreement": "They agree on its sign, and span 0.36 eV (14% of ωB97M-V's).", "of_which_eV": {"zero-point": -0.07, "spin–orbit": 0.0}}, {"dissociative ionisation": "e⁻ + Mo(C6H6)(CO)3 → Mo(CO)3⁺ + C6H6 + 2 e⁻", "eV": {"ωB97M-V": 10.36, "PBE0-D3(BJ)": 10.63, "r²SCAN-D4": 10.7, "B2GP-PLYP-D3(BJ)": 11.12}, "agreement": "They agree on its sign, and span 0.76 eV (7% of ωB97M-V's).", "of_which_eV": {"zero-point": -0.09, "spin–orbit": 0.0}, "dissociation_energy_of_Mo(C6H6)(CO)3⁺_into_these_in_ωB97M-V_eV": 3.4}, {"dissociative ionisation": "e⁻ + Mo(C6H6)(CO)3 → Mo(CO)3 + C6H6⁺ + 2 e⁻", "eV": {"ωB97M-V": 11.73, "PBE0-D3(BJ)": 11.62, "r²SCAN-D4": 11.51, "B2GP-PLYP-D3(BJ)": 12.0}, "agreement": "They agree on its sign, and span 0.49 eV (4% of ωB97M-V's).", "of_which_eV": {"zero-point": -0.14, "spin–orbit": 0.0}, "dissociation_energy_of_Mo(C6H6)(CO)3⁺_into_these_in_ωB97M-V_eV": 4.77}, {"dissociative attachment": "e⁻ + Mo(C6H6)(CO)3 → Mo(CO)3⁻ + C6H6", "eV": {"ωB97M-V": 1.57, "PBE0-D3(BJ)": 1.28, "r²SCAN-D4": 1.14, "B2GP-PLYP-D3(BJ)": 1.53}, "agreement": "They agree on its sign, and span 0.43 eV (27% of ωB97M-V's).", "of_which_eV": {"zero-point": -0.08, "spin–orbit": -0.01}, "dissociation_energy_of_Mo(C6H6)(CO)3⁻_into_these_in_ωB97M-V_eV": 1.81}, {"ion pair": "e⁻ + Mo(C6H6)(CO)3 → Mo(CO)3⁻ + C6H6⁺ + e⁻", "eV": {"ωB97M-V": 10.65, "PBE0-D3(BJ)": 10.34, "r²SCAN-D4": 10.16, "B2GP-PLYP-D3(BJ)": 10.67}, "agreement": "They agree on its sign, and span 0.51 eV (5% of ωB97M-V's).", "of_which_eV": {"zero-point": -0.15, "spin–orbit": -0.01}}]}, {"parts": [{"species": "Mo(C6H6)(CO)2", "name": "(benzene)dicarbonylmolybdenum", "spins": {"Mo(C6H6)(CO)2": "singlet", "Mo(C6H6)(CO)2⁺": "doublet", "Mo(C6H6)(CO)2⁻": "doublet"}, "in_ωB97M-V_eV": {"adiabatic ionisation energy": 6.62, "adiabatic electron affinity": 1.04}}, {"species": "CO", "name": "carbon monoxide", "spins": {"CO": "singlet", "CO⁺": "doublet"}, "in_ωB97M-V_eV": {"adiabatic ionisation energy": 14.21}, "notes": ["No form of CO⁻ was found that holds its electron and lies less than 1 eV above CO, in ωB97X-D3(BJ) and without zero-point energy."]}], "thresholds": [{"bond dissociation energy at 0 K": "Mo(C6H6)(CO)3 → Mo(C6H6)(CO)2 + CO", "eV": {"ωB97M-V": 2.05, "PBE0-D3(BJ)": 2.36, "r²SCAN-D4": 2.46, "B2GP-PLYP-D3(BJ)": 2.34}, "agreement": "They agree on its sign, and span 0.41 eV (20% of ωB97M-V's).", "of_which_eV": {"zero-point": -0.12, "spin–orbit": 0.0}}, {"dissociative ionisation": "e⁻ + Mo(C6H6)(CO)3 → Mo(C6H6)(CO)2⁺ + CO + 2 e⁻", "eV": {"ωB97M-V": 8.68, "PBE0-D3(BJ)": 9.22, "r²SCAN-D4": 9.43, "B2GP-PLYP-D3(BJ)": 9.4}, "agreement": "They agree on its sign, and span 0.75 eV (9% of ωB97M-V's).", "of_which_eV": {"zero-point": -0.12, "spin–orbit": 0.0}, "dissociation_energy_of_Mo(C6H6)(CO)3⁺_into_these_in_ωB97M-V_eV": 1.71}, {"dissociative ionisation": "e⁻ + Mo(C6H6)(CO)3 → Mo(C6H6)(CO)2 + CO⁺ + 2 e⁻", "eV": {"ωB97M-V": 16.27, "PBE0-D3(BJ)": 16.34, "r²SCAN-D4": 16.3, "B2GP-PLYP-D3(BJ)": 16.37}, "agreement": "They agree on its sign, and span 0.10 eV (1% of ωB97M-V's).", "of_which_eV": {"zero-point": -0.11, "spin–orbit": 0.0}, "dissociation_energy_of_Mo(C6H6)(CO)3⁺_into_these_in_ωB97M-V_eV": 9.3}, {"dissociative attachment": "e⁻ + Mo(C6H6)(CO)3 → Mo(C6H6)(CO)2⁻ + CO", "eV": {"ωB97M-V": 1.02, "PBE0-D3(BJ)": 1.13, "r²SCAN-D4": 1.09, "B2GP-PLYP-D3(BJ)": 1.01}, "agreement": "They agree on its sign, and span 0.12 eV (12% of ωB97M-V's).", "of_which_eV": {"zero-point": -0.2, "spin–orbit": 0.0}, "dissociation_energy_of_Mo(C6H6)(CO)3⁻_into_these_in_ωB97M-V_eV": 1.25}, {"ion pair": "e⁻ + Mo(C6H6)(CO)3 → Mo(C6H6)(CO)2⁻ + CO⁺ + e⁻", "eV": {"ωB97M-V": 15.23, "PBE0-D3(BJ)": 15.1, "r²SCAN-D4": 14.92, "B2GP-PLYP-D3(BJ)": 15.04}, "agreement": "They agree on its sign, and span 0.31 eV (2% of ωB97M-V's).", "of_which_eV": {"zero-point": -0.19, "spin–orbit": 0.0}}]}], "notes": ["In ωB97M-V the lowest dissociative ionisation here is e⁻ + Mo(C6H6)(CO)3 → Mo(C6H6)(CO)2⁺ + CO + 2 e⁻, at 8.68 eV. It's the lowest in the other methods too.", "In ωB97M-V the lowest dissociative attachment here is e⁻ + Mo(C6H6)(CO)3 → Mo(C6H6)(CO)2⁻ + CO, at 1.02 eV. It's the lowest in the other methods too."]}, "structures": [{"species": "Mo(C6H6)(CO)3", "spin": "singlet", "in_ωB97X-D3(BJ)": {"parts": [{"part": "Mo", "count": 1, "Hirshfeld_charge_e": 0.24}, {"part": "C6H6", "count": 1, "distances_Å": {"Mo–C": [2.322, 2.322, 2.322, 2.322, 2.322, 2.323]}, "Hirshfeld_charge_e": 0.14}, {"part": "CO", "count": 3, "distances_Å": {"Mo–C": 1.984}, "Hirshfeld_charge_e": -0.13}], "angles_degrees": {"C–Mo–C": [88], "C–Mo–C6H6": [127]}, "zero_point_energy_eV": 3.517, "atoms_Å": "Mo 0.000 0.000 0.000; C -0.895 -2.094 0.457; C -0.443 -1.529 1.691; C 0.896 -1.117 1.829; C 1.806 -1.263 0.734; C 1.361 -1.819 -0.481; C 0.000 -2.238 -0.621; H -1.937 -2.396 0.345; H -1.142 -1.400 2.519; H 1.237 -0.669 2.763; H 2.838 -0.925 0.835; H 2.049 -1.914 -1.323; H -0.348 -2.651 -1.568; C -0.004 0.619 -1.885; O 0.005 0.942 -2.989; C 0.878 1.711 0.491; O 1.412 2.683 0.796; C -1.751 0.904 0.232; O -2.779 1.397 0.384"}}, {"species": "Mo(C6H6)(CO)3⁺", "spin": "doublet", "⟨S²⟩_in_ωB97M-V": 0.76, "starts_relaxed": {"by the learned potential": 32, "by DFT": 2}, "in_ωB97X-D3(BJ)": {"parts": [{"part": "Mo", "count": 1, "Hirshfeld_charge_e": 0.37, "Hirshfeld_spin": 0.64}, {"part": "C6H6", "count": 1, "distances_Å": {"Mo–C": [2.341, 2.342, 2.354, 2.354, 2.397, 2.397]}, "Hirshfeld_charge_e": 0.51, "Hirshfeld_spin": 0.12}, {"part": "CO", "count": 1, "distances_Å": {"Mo–C": 2.027}, "Hirshfeld_charge_e": 0.04, "Hirshfeld_spin": 0.04}, {"part": "CO", "count": 2, "distances_Å": {"Mo–C": 2.037}, "Hirshfeld_charge_e": 0.04, "Hirshfeld_spin": 0.1}], "angles_degrees": {"C–Mo–C": [83, 96], "C–Mo–C6H6": [121, 129]}, "zero_point_energy_eV": 3.511, "atoms_Å": "Mo 0.000 0.000 0.000; C -1.227 1.459 -1.454; C -2.026 0.345 -1.149; C -2.344 0.041 0.216; C -1.857 0.858 1.250; C -0.960 1.914 0.948; C -0.644 2.214 -0.404; H -0.999 1.701 -2.494; H -2.429 -0.274 -1.952; H -2.989 -0.808 0.449; H -2.113 0.638 2.288; H -0.531 2.512 1.755; H 0.026 3.044 -0.638; C -0.128 -1.968 -0.470; O -0.222 -3.067 -0.737; C 1.632 -0.059 -1.217; O 2.523 -0.086 -1.919; C 0.958 -0.702 1.655; O 1.466 -1.091 2.592"}}, {"species": "Mo(C6H6)(CO)3⁻", "spin": "doublet", "⟨S²⟩_in_ωB97M-V": 0.76, "spins_relaxed": ["doublet", "quartet"], "starts_relaxed": {"by the learned potential": 28, "by DFT": 4}, "in_ωB97X-D3(BJ)": {"parts": [{"part": "Mo", "count": 1, "Hirshfeld_charge_e": 0.28, "Hirshfeld_spin": 0.07}, {"part": "C6H6", "count": 1, "distances_Å": {"Mo–C": [2.332, 2.371, 2.372, 2.486, 2.488, 2.736]}, "Hirshfeld_charge_e": -0.45, "Hirshfeld_spin": 0.87}, {"part": "CO", "count": 1, "distances_Å": {"Mo–C": 1.956}, "Hirshfeld_charge_e": -0.26, "Hirshfeld_spin": 0.03}, {"part": "CO", "count": 2, "distances_Å": {"Mo–C": 1.934}, "Hirshfeld_charge_e": -0.28, "Hirshfeld_spin": 0.01}], "angles_degrees": {"C–Mo–C": [85, 89], "C–Mo–C6H6": [119, 130]}, "zero_point_energy_eV": 3.379, "atoms_Å": "Mo 0.000 0.000 0.000; C -0.224 -2.309 0.493; C 0.415 -1.644 1.601; C 1.678 -0.997 1.346; C 2.262 -1.029 0.077; C 1.733 -1.878 -0.977; C 0.369 -2.336 -0.772; H -1.224 -2.728 0.629; H -0.029 -1.649 2.597; H 2.142 -0.405 2.139; H 3.189 -0.474 -0.089; H 2.116 -1.771 -1.994; H -0.177 -2.797 -1.599; C 0.149 0.925 -1.717; O 0.252 1.463 -2.746; C 0.108 1.706 0.905; O 0.141 2.727 1.475; C -1.909 0.311 -0.022; O -3.062 0.513 -0.003"}}], "notes_on_the_results": {"doubts": ["ωB97M-V lies 0.54 eV outside the other functionals' range for e⁻ + Mo(C6H6)(CO)3 → Mo(C6H6)(CO)2⁺ + CO + 2 e⁻, so the main value is unsure. In smaller compounds of transition metals where it did so, CCSD(T) usually lay towards the others."]}, "run_times": ["ωB97X-D3(BJ) relaxations of a neutral species, with its vibrations, and its single points in four functionals and with spin–orbit coupling, and its ions at that structure, its Hartree–Fock orbitals and its dipole in small fields, in PySCF, 2 runs (17 to 19 atoms): 1,072 to 1,659 s each on 16 vCPUs (AMD EPYC, Intel Xeon).", "search over the ions' shapes, conformers and spins, with the learned potential OrbMol-v2, 4 runs (7 to 19 atoms): 32 to 213 s each on 4 vCPUs (AMD EPYC, Intel Xeon).", "ωB97X-D3(BJ) relaxations of a cation, with its vibrations, and its single points in four functionals and with spin–orbit coupling, in PySCF, 2 runs (17 to 19 atoms): 1,501 to 1,637 s each on 16 vCPUs (AMD EPYC).", "ωB97X-D3(BJ) relaxations of an anion, with its vibrations, and its single points in four functionals and with spin–orbit coupling, in PySCF, 2 runs (17 to 19 atoms): 1,804 to 2,894 s each on 16 vCPUs (AMD EPYC).", "ωB97X-D3(BJ) relaxations of a neutral species, with its vibrations, and its single points in four functionals and with spin–orbit coupling, and its ions at that structure, its Hartree–Fock orbitals and its dipole in small fields, in PySCF (7 atoms): 567 s on 8 vCPUs (Intel Xeon).", "ωB97X-D3(BJ) relaxations of a cation, with its vibrations, and its single points in four functionals and with spin–orbit coupling, in PySCF (7 atoms): 955 s on 8 vCPUs (Intel Xeon).", "ωB97X-D3(BJ) relaxations of an anion, with its vibrations, and its single points in four functionals and with spin–orbit coupling, in PySCF (7 atoms): 1,132 s on 8 vCPUs (AMD EPYC).", "ωB97X-D3(BJ) relaxations of a neutral species, with its vibrations, and its single points in four functionals and with spin–orbit coupling, and its ions at that structure, its Hartree–Fock orbitals and its dipole in small fields, in PySCF, 2 runs (2 to 12 atoms): 21 to 692 s each on 4 vCPUs (AMD EPYC).", "ωB97X-D3(BJ) relaxations of a cation, with its vibrations, and its single points in four functionals and with spin–orbit coupling, in PySCF, 2 runs (2 to 12 atoms): 26 to 923 s each on 4 vCPUs (AMD EPYC).", "ωB97X-D3(BJ) relaxations of an anion, in PySCF, 2 runs (2 to 12 atoms): 14 to 112 s each on 4 vCPUs (AMD EPYC)."]}